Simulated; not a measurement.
{"formula": "BaGe2Br6", "space_group": "C2/m", "property": "Bader charges", "method": {"name": "r²SCAN+rVV10, with Bader's analysis of the density", "program": "our DFT code", "known_error": "In our tests on over 100 crystals, our DFT code's and VASP's mean charges of an element differed by 0.01 e in the median, and by about 0.3 e at most, in perchlorates, where our DFT code's match a calculation with all the electrons."}, "notes": ["Sites are numbered by element in the order of the structure's list, and are given only where an element's atoms differ by 0.05 e or more.", "A Bader charge is not an oxidation state: in a salt it's usually smaller, and in an alloy it also counts how the atoms share the space.", "Our own script averages the atoms' charges, and gives any maximum of the density on a bond between two like atoms of a non-metal or metalloid to those atoms.", "The remaining notes are on the crystal's structure and ground state.", "The gap of a halide in r²SCAN+rVV10 is typically 25 to 35% too narrow, by our tests."], "values": {"mean_charges_e": {"Ba": 1.58, "Ge": 0.99, "Br": -0.59}, "charges_of_unlike_sites_e": {"Br1": -0.56, "Br2": -0.6, "Br3": -0.63}, "mean_basin_volumes_Å3": {"Ba": 27.6, "Ge": 21.3, "Br": 37.5}}, "structure": {"cell": {"a": 12.714, "b": 5.544, "c": 10.123, "beta": 122.12}, "sites": [["Ba", "2a", 0, 0, 0], ["Ge", "4i", 0.2018, 0, 0.6749], ["Br", "4i", 0.01, 0, 0.6835], ["Br", "4i", 0.2807, 0, 0.3304], ["Br", "4i", 0.3435, 0, 0.9761]], "relaxed_in": "r²SCAN+rVV10", "starting_structure": "a calculated one from the Alexandria database"}, "ground_state": {"method": "r²SCAN+rVV10", "program": "our DFT code", "energy_above_hull_meV_per_atom": 46, "magnetic_order": "none"}, "notes_on_the_results": {"notes": ["The basins leave out 2% of the cell, where the density is under 0.001 electrons per bohr³."]}, "run_times": {"this_property": ["Our DFT code, r²SCAN+rVV10 single point with Bader charges (9 atoms, 160 k-points): 16 s on 16 vCPUs (Intel Xeon)."]}}